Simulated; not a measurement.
{"formula": "La2BiO5", "space_group": "C2", "property": "piezoelectric response", "method": {"name": "r²SCAN, from the Berry phases and stresses of strained cells, the Born charges and the vibrations at Γ, at 0 K", "program": "dft", "known_error": "In our tests of r²SCAN on three crystals like wurtzite, d₃₃ was 2 to 20% from the measured one, and a soft crystal's coefficients, or those whose electrons' and atoms' parts largely cancel, can be much further off."}, "notes": ["The coefficients are the independent ones of one domain, in Voigt's notation, with x along a and y in the plane of a and b. e is for a held strain, and d for a free crystal. Both change sign in the inverted crystal.", "The values leave out spin–orbit coupling.", "The remaining notes are on the crystal's structure and ground state.", "The gap in r²SCAN is typically 20 to 30% too narrow, by our tests."], "caution": "Some of these results are doubtful; see the notes after them.", "structure": {"cell": {"a": 5.684, "b": 17.008, "c": 5.613, "beta": 93.78}, "sites": [["La", "2a", 0, 0, 0], ["La", "2a", 0, 0.3247, 0], ["La", "2a", 0, 0.6618, 0], ["La", "2b", 0, 0.1633, 0.5], ["Bi", "2b", 0, 0.5115, 0.5], ["Bi", "2b", 0, 0.8074, 0.5], ["O", "4c", 0.1603, 0.4259, 0.7337], ["O", "4c", 0.2351, 0.7451, 0.2616], ["O", "4c", 0.2383, 0.585, 0.7373], ["O", "4c", 0.2495, 0.2531, 0.2447], ["O", "4c", 0.248, 0.5518, 0.2616]], "relaxed_in": "r²SCAN", "starting_structure": "a calculated one from the Alexandria database"}, "values": {"largest_longitudinal_e_C_per_m2": 0.6, "largest_longitudinal_d_pC_per_N": 7.5, "largest_shear_d_pC_per_N": null, "size_of_hydrostatic_d_pC_per_N": 1.9, "largest_longitudinal_g_mV_m_per_N": 55.3, "largest_thickness_coupling_k2_percent": 2.3, "largest_shear_thickness_coupling_k2_percent": 1.7, "largest_clamped_film_e31f_C_per_m2": 0.52, "largest_harvesting_figure_GPa": 2.2, "e_C_per_m2": {"e14": -0.08, "e16": -0.24, "e21": 0.21, "e22": -0.6, "e23": 0.22, "e25": -0.02, "e34": -0.1, "e36": 0.19}, "d_pC_per_N": null, "elastic_constants_GPa": {"C11": 186, "C12": 58.7, "C13": 56.8, "C22": 129, "C23": 57.3, "C33": 197, "C44": 24.0, "C55": 42.0, "C66": 27.2, "C15": -4.2, "C25": -2.1, "C35": -10.5, "C46": -14.5}}, "ground_state": {"method": "r²SCAN", "program": "dft", "energy_above_hull_meV_per_atom": 109, "magnetic_order": "none"}, "notes_on_the_results": {"notes": ["Strain coefficients, for a free crystal, as calculated but too unsure to count: d₁₄ = −13.0, d₁₆ = −15.9, d₂₁ = 2.6, d₂₂ = −6.8, d₂₃ = 2.3, d₂₅ = −0.1, d₃₄ = −0.2 and d₃₆ = 6.9 pC/N.", "The longitudinal e is largest in size along b, at −0.60 C/m². Of that, −0.01 comes from the electrons with the atoms held, and −0.59 from the atoms' shifts.", "A plate's most nearly longitudinal thickness vibration has a coupling k² of up to 2.3%, with the plate's normal along b. Along it, the static permittivity with the cell held is 13.4, and the stiffness against stretching is 129 GPa. A shear thickness vibration's k² is up to 1.7%, with the normal along (x, y, z) = (−0.47, 0.74, 0.48). Its motion is along (x, y, z) = (0.29, 0.74, −0.61), with an e of 0.34 C/m² in size and a stiffness at zero field of 46.4 GPa. The static permittivity along that normal is 16.6.", "In a film that its substrate holds in the plane, the transverse coefficient e₃₁,f, which is the charge on its faces for a stretch in the plane, is up to 0.52 C/m² in size, with the film's normal along b. With that normal, e₃₁,f is +0.52 C/m² for a stretch along (x, y, z) = (0.73, 0.00, −0.69), against +0.45 for one across that. Of the +0.52, −0.01 comes from the electrons with the atoms held, and +0.53 from the atoms' shifts, to which the vibration at 292 cm⁻¹ (90% O, by kinetic energy) gives +0.43. The harvesting figure e₃₁,f²/ε is up to 2.2 GPa, with the normal along b, where the film's relative permittivity is 13.7.", "The strain coefficients d are too unsure to count one by one, since together they would change by more than a quarter with C₁₁, C₂₂, … C₆₆ each 1 GPa stiffer and the vibrations stiffer by their likely error. Most of that change comes from the vibrations, the lowest of which is at 56 cm⁻¹. So stiffened, the largest shear coefficient would be 13.4 pC/N. The largest longitudinal d is less sensitive, and is 7.5 pC/N in size, with the field along (x, y, z) = (0.58, 0.81, 0.11). A plate's largest voltage coefficient g is less sensitive, and is 55.3 mV m/N in size, with the field along b. The hydrostatic coefficient, which is the polarisation that an equal pressure on all sides gives, is less sensitive, and is 1.9 pC/N in size. For a field along the polar axis, in whichever sense gives the larger result, the least of the three principal strain coefficients is −2.6 pC/N.", "Those oversensitive figures came out as follows: the largest shear coefficient 18.4 pC/N."]}, "run_times": {"this_property": ["r²SCAN DFPT Γ-point phonons, permittivity and Born charges with their ground state (16 atoms, 60 k-points, further k-points of its own for the field's response): 1.9 min on 16 vCPUs (Intel Xeon).", "r²SCAN single point with Berry-phase polarisation, 9 runs (16 atoms, 6×6×6 k-mesh): 16 to 61 s each on 16 vCPUs, summing to 5.0 min.", "Together these used 1.8 vCPU-hours."]}}